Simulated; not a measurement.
{"formula": "KNbO3", "space_group": "Pm-3m", "property": "the elastic constants, and the bulk, shear and Young's moduli", "method": {"name": "small strains, starting from the crystal as relaxed in vdW-DF2", "program": "VASP 6.6.1", "run_in": "vdW-DF2", "as_run": ["VASP strained the relaxed crystal, in vdW-DF2."], "in_general": "The cell is strained slightly along each independent direction, its atoms are relaxed, and the elastic constants are read from the stresses, in the ground state's own method and magnetic order. The moduli are Hill's means for a dense polycrystal at 0 K. They say how a perfect crystal gives at first, and nothing of when it yields or breaks. Our DFT code, VASP or ABINIT gives the forces and stresses, and our own scripts fit the constants to them. Outside our DFT code they also relax the atoms, and they correct VASP's stress for its cutoff."}, "notes": ["VASP strained the relaxed crystal, in vdW-DF2."], "structure": {"cell": {"a": 4.077}, "sites": [["K", "1a", 0, 0, 0], ["Nb", "1b", 0.5, 0.5, 0.5], ["O", "3c", 0, 0.5, 0.5]], "relaxed_in": "vdW-DF2", "starting_structure": "a calculated one from the Materials Project"}, "values": {"bulk_modulus_in_GPa": 164, "shear_modulus_in_GPa": 108, "Young's_modulus_in_GPa": 266}, "notes_on_the_results": {"notes": ["Elastic constants in GPa (atoms relaxed under strains of about 1%): C₁₁ = 352, C₁₂ = 70.9, C₄₄ = 90.6.", "A polycrystal, by Hill's mean: bulk modulus 164 GPa, shear modulus 108 GPa, Young's modulus 266 GPa, Poisson's ratio 0.23."]}, "run_times": {"this_calculation": ["The learned potential PET-OMat, finite-difference Hessian to precondition DFT's relaxation, 2 runs (5 atoms): 1 s each on 4 vCPUs (AMD EPYC).", "VASP, vdW-DF2 relaxation in a fixed cell for the elastic constants, 2 runs (5 atoms, 256 k-points, 1 step): 49 s each on 16 vCPUs (AMD EPYC).", "Together these used 26 vCPU-minutes."]}}